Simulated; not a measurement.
{"formula": "La6CuGa", "space_group": "I4/mmm", "property": "relaxed structure and formation energy", "method": {"name": "r²SCAN", "program": "dft", "known_error": "On alloys and other crystals with few anions or none in our tests, it missed measured formation enthalpies by 0.05 eV per atom and volumes by 1.5% on average. Its competing phases and elements may have used any of our builds. Put on one zero, their energies agreed within 0.13 meV per atom in nine of ten, but about one magnetic run in fifty ended in another state."}, "notes": ["The hull is built from a list of measured and predicted phases of these elements, in the same method. Most of those were relaxed by a learned potential and then loosely by DFT, which in a few left the potential's cell as it was.", "In our tests the cohesive energies of 22 transition metals missed by 0.4 eV per atom on average, and a compound carries its elements' errors in proportion.", "The states at the Fermi level are averaged over about 0.1 eV.", "A label such as La1 counts that element's sites, in the structure's order.", "The formation energy is relative to double hcp La, fcc Cu and α-Ga.", "Our list of phases has no other structure of this formula, so none was compared.", "r²SCAN can give a metal moments that are too large, or that the real one lacks, and can choose the wrong order."], "structure": {"cell": {"a": 5.406, "c": 17.332}, "sites": [["La", "4e", 0, 0, 0.2553], ["La", "8g", 0, 0.5, 0.0985], ["Cu", "2a", 0, 0, 0], ["Ga", "2b", 0, 0, 0.5]], "relaxed_in": "r²SCAN", "before_relaxation": {"source": "a calculated one from the Alexandria database", "space_group": "I4/mmm", "cell": {"a": 5.351, "c": 17.408}, "sites": [["La", "4e", 0, 0, 0.255], ["La", "8g", 0, 0.5, 0.1011], ["Cu", "2a", 0, 0, 0], ["Ga", "2b", 0, 0, 0.5]]}}, "values": {"formation_energy_eV_per_atom": -0.184, "energy_above_hull_meV_per_atom": 49, "cohesive_energy_eV_per_atom": 3.97, "band_gap_eV": 0.0, "states_at_fermi_level_per_eV_per_atom": 1.03, "unenhanced_sommerfeld_coefficient_mJ_per_K2_per_mol_of_atoms": 2.43, "density_g_per_cm3": 6.34, "volume_Å3_per_atom": 31.66, "magnetic_order": "antiferromagnetic", "kind_of_order_is_decided_in_this_method": true, "net_moment_μB_per_formula_unit": 0.0, "dimensions_of_bonding": 3, "is_polar": false, "nearest_neighbours_Å": {"La–Cu": 3.2, "La–Ga": 3.2, "La–La": 3.41}, "neighbours": {"La1": "12 La (4 at 3.71 and 8 at 3.83 Å)", "La2": "2 Cu at 3.20 Å, 2 Ga at 3.20 Å and 9 La at 3.41 to 3.83 Å", "Cu": "8 La at 3.20 Å [cube]", "Ga": "8 La at 3.20 Å [cube]"}, "shortest_distances_of_other_pairs_Å": {"Cu–Ga": 3.82}, "lowest_mixture_of_other_formulas": [{"formula": "La3Ga", "space_group": "P2_1/c", "share_of_atoms": 0.5, "formation_energy_eV_per_atom": -0.38, "structure_is_from": "our own calculations"}, {"formula": "La2Cu", "space_group": "Pnma", "share_of_atoms": 0.375, "formation_energy_eV_per_atom": -0.115, "structure_is_by_analogy": true}, {"formula": "La", "share_of_atoms": 0.125}], "energy_above_that_mixture_meV_per_atom": 49}, "notes_on_the_results": {"notes": ["DFT reaches this structure both by itself and after a learned potential has taken the relaxation's first steps. No distortion of lower symmetry was looked for, except any that an order of spins or orbitals brings, so the crystal may be unstable against one."]}, "run_times": {"relaxation_and_ground_state": ["The learned potential PET-MAD, first guess at the structure, which DFT may not use (8 atoms): 14 s on 4 vCPUs (AMD EPYC).", "r²SCAN single point, 12 runs: from 10 s (8 atoms, 147 k-points, light settings) to 79 s (8 atoms, 392 k-points, spin-polarised) on 4 vCPUs (AMD EPYC), summing to 6.6 min.", "r²SCAN single point, 8 runs (16 atoms, spin-polarised): from 14 s to 2.0 min (both of those: 64 k-points, light settings) on 16 vCPUs (AMD EPYC), summing to 8.9 min.", "r²SCAN relaxation, 3 runs (spin-polarised): from 20 s (8 atoms, 147 k-points, 5 steps) to 78 s (8 atoms, 200 k-points, 13 steps) on 16 vCPUs (AMD EPYC), summing to 2.7 min.", "r²SCAN relaxation (8 atoms, 75 k-points, spin-polarised, 4 steps): 23 s on 4 vCPUs (AMD EPYC).", "r²SCAN single point with band energies (16 atoms, 200 k-points, bands at 96 k-points, spin-polarised): 1.8 min on 16 vCPUs (AMD EPYC).", "Together these used 4.0 vCPU-hours."]}}